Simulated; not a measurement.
{"formula": "Mg2CuAu5", "space_group": "Pbam", "property": "band gap", "method": {"name": "HSE06, without phonons or spin–orbit coupling", "program": "dft", "known_error": "In our tests HSE06 closed several narrow gaps, of up to 0.3 eV, and an optical one of 0.75 eV. A zero can also be false where the real crystal has a lower symmetry."}, "values": {"band_gap_eV": 0.0, "band_gap_with_spin_orbit_eV": null}, "structure": {"cell": {"a": 5.654, "b": 11.318, "c": 4.144}, "sites": [["Mg", "4g", 0.2178, 0.3667, 0], ["Cu", "2b", 0, 0, 0.5], ["Au", "2d", 0, 0.5, 0.5], ["Au", "4g", 0.2112, 0.1088, 0], ["Au", "4h", 0.0284, 0.7569, 0.5]], "relaxed_in": "r²SCAN", "starting_structure": "a calculated one from the Alexandria database"}, "ground_state": {"method": "r²SCAN", "program": "dft", "energy_above_hull_meV_per_atom": 17, "band_gap_eV": 0.0, "band_gap_with_spin_orbit_eV": 0.0, "magnetic_order": "none"}, "notes_on_the_results": {"notes": ["HSE06 with spin–orbit coupling wasn't run, since so plain a metal would have no gap with it either."]}, "run_times": {"this_property": ["HSE06 single point with band energies (16 atoms, 64 k-points, bands at 8 k-points): 58 s on 16 vCPUs (AMD EPYC)."]}}